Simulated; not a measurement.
{"formula": "Ta4Ru5Ge", "space_group": "P4/mmm", "property": "orbital make-up of the electronic states", "method": {"name": "r²SCAN, with Löwdin's projections of the states", "program": "our DFT code", "known_error": "In our tests on 61 crystals, our DFT code and VASP agreed within 0.05 eV on a centre and 1 point on a share nine times in ten, but another choice of orbitals often changes a share by 10 to 60% of itself, and typically moves a centre by 0.1 eV, or by 0.3 for an early metal's d and 0.7 for a metal's p."}, "notes": ["Our DFT code projects the states on free atoms' orbitals, made orthogonal by Löwdin's method, and our own script averages over energy, so counts and shares are approximate.", "A shell's centre is the mean energy of the middle 80% of its filled states, over all its element's atoms, and its marks are the means around their 10% and 90% points. Its count includes its share of the bonds, so a formally empty shell has one too.", "Energies are from the Fermi level, and states are counted down to −12 eV, or −17 for Ta 5d, Ge 4s and Ge 4p. A shell may have gaps between its marks, so its centre is a mean and needn't be a level. Weight in a distant band can pull a mark far out, and the centre too.", "Densities of states are of both spins, and are converged to about 5%, except beside narrow peaks and in dips. Those at the Fermi level are averaged over about 0.1 eV, so beside a steep edge they take in its tail.", "The rest of the states lies in shells that aren't named, such as most elements' outer s, or in no orbital, as between the atoms. Most metals' empty p shells aren't projected on, so their neighbours' counts and shares take in part of that weight.", "These states are calculated without spin–orbit coupling, which would split Ta 5d."], "structure": {"cell": {"a": 3.042, "c": 16.524}, "sites": [["Ta", "2g", 0, 0, 0.1037], ["Ta", "2g", 0, 0, 0.3076], ["Ru", "1c", 0.5, 0.5, 0], ["Ru", "2h", 0.5, 0.5, 0.2106], ["Ru", "2h", 0.5, 0.5, 0.4106], ["Ge", "1b", 0, 0, 0.5]], "relaxed_in": "r²SCAN", "starting_structure": "a calculated one from the Alexandria database"}, "values": {"filled_shells": {"Ta 5d": {"electrons_per_atom": 3.8, "centre_eV": -3.45, "lower_mark_eV": -5.6, "upper_mark_eV": -0.8}, "Ru 4d": {"electrons_per_atom": 7.3, "centre_eV": -3.35, "lower_mark_eV": -5.5, "upper_mark_eV": -1.4}, "Ge 4s": {"electrons_per_atom": 1.3, "centre_eV": -10.29, "lower_mark_eV": -12.2, "upper_mark_eV": -4.3}, "Ge 4p": {"electrons_per_atom": 2.7, "centre_eV": -5.1, "lower_mark_eV": -8.2, "upper_mark_eV": -2.0}}, "states_at_the_fermi_level_per_eV_per_atom": 0.71, "mean_states_per_eV_per_atom_in_ranges_from_the_fermi_level": {"−1.5 to 0 eV": 0.45, "−0.3 to 0 eV": 0.69, "0 to 0.3 eV": 0.73, "0 to 1.5 eV": 1.03}, "shares_at_the_fermi_level_percent": {"Ta 5d": 49, "Ru 4d": 41, "Ge 4s": 2, "Ge 4p": 1, "the rest": 8}, "states_at_the_fermi_level_per_eV_per_atom_of_its_element": {"Ta 5d": 0.87, "Ru 4d": 0.58, "Ge 4s": 0.11, "Ge 4p": 0.058}}, "ground_state": {"method": "r²SCAN", "program": "our DFT code", "energy_above_hull_meV_per_atom": 93, "magnetic_order": "none"}, "notes_on_the_results": {"notes": ["Within 1.5 eV of the Fermi level the density of states, per eV and atom and averaged over about 0.1 eV, is highest (1.28) at +1.15 eV. Within 1.5 eV of the Fermi level it is lowest (0.22) at −0.85 eV."]}, "run_times": {"this_property": ["Our DFT code, r²SCAN single point with density of states (10 atoms, 432 k-points, 1,936-point k-mesh for the density of states): 35 s on 16 vCPUs (Intel Xeon)."]}}